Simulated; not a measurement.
{"step": "AlH(CH2CHCH2)* → Al(CH2CHCH2)* + H*", "face": "RhAl(110)", "about": "Part of a network of reactions for the thermal atomic layer deposition of RhAl on itself. The slab was cut from the crystal at rev-vdW-DF2's lattice (a = 2.990 Å), and is 6.4 Å thick, with its lowest 50% of atoms held and Al and Rh outermost. In rev-vdW-DF2 it had the lowest surface energy of 8 endings of 5 low-index faces that aren't polar, each in its smallest cell, at chemical potentials midway between those of the film's equilibria with its two neighbouring solids. In rev-vdW-DF2's tests of this slab with Cl, CO and an adatom, a finer k-mesh than the energies' moved an energy of adsorption by up to 0.04 eV (2.3%), a wider cell (where the site was the same) by 0.009 eV (0.5%), and more held layers by 0.06 eV (3.7%), where the percentages are of those energies' mean size.", "method": "Plane-wave PAW DFT in our DFT code. rev-vdW-DF2 made the structures and vibrations, from starts that learned potentials proposed, and r²SCAN+rVV10, optB88-vdW and RPBE are single points on those structures. optB88-vdW is close kin to rev-vdW-DF2, so their agreement shows little, and RPBE has no dispersion, so it binds large fragments too weakly. A star marks what is adsorbed. Each fragment is alone in its cell on a clean face, where a film that grows is crowded and rough. Energies are electronic, with no zero-point energy unless they say so. The slab is Al32Rh32, with its lowest 32 atoms held, in a cell of 1.01 nm² by 25 Å, with a dipole correction. Its k-mesh is 2×2 shifted for structures and 3×3 for energies, which are extrapolated from a Gaussian smearing of 0.2 eV. Each energy had a search for lower electronic states. rev-vdW-DF2's also tested for a magnet, and the other methods have spin only where it found one. Wavenumbers are with the slab held still, so by the reduced mass the stretch of a bond to one of its atoms is too low, by up to about half where that atom is much the lighter. Reactants and products are each at their lowest found, and apart, from runs that aren't among those timed here. Atoms count as bonded within 1.22 times the sum of their covalent radii plus 0.1 Å, and hollows of different stacking aren't told apart.", "search": "The learned potential PET-MAD began 18 scans and 40 guesses with the bonds half made, and refined the lowest, which it also tried at 24 other places. Another learned potential climbed from 32 copies of the lowest tops. DFT tried 3 of the lowest paths, and a lower one may exist. Moves between sites and conformers are taken to be faster than the step. One calculator jumped between all these structures, which is the likely cause of any warning on its trajectory's energy.", "known_errors": ["Against 15 barriers of small molecules on Ru, Rh, Ir and NiAl, derived from measurements (three are those of functionals that match molecular beams, one of them RPBE), the mean absolute error was 0.41 eV (46% of the mean size) in rev-vdW-DF2, 0.50 (55%) in r²SCAN+rVV10, 0.35 (39%) in optB88-vdW and 0.16 (18%) in RPBE. On average rev-vdW-DF2 put the 7 from the gas 0.56 eV (77%) too low, the 5 splittings on the surface 0.29 eV (31%) too low and the 3 recombinations 0.28 eV (22%) too high. In rev-vdW-DF2, 29 differences between them of over 0.2 eV (0.87 on average) were 58% off, and 86% had the right sign. So rev-vdW-DF2 missed our pass mark (0.2 eV and 25%, with differences under 50% off and 85% right in sign). RPBE met it. Trends between faces are barely tested. No measured case had a halogen, a precursor or a large ligand, or was on Mo or a silicide.", "In all 26 whole reactions that were checked against tabulated enthalpies (of metal halides, carbonyls and RuO₄), all four methods put the way from the gaseous precursor to the film too far uphill, by a mean 1.6 to 1.9 eV a molecule (47% to 57% of the mean size). Their spread doesn't show this error, and how it's shared among the steps is unknown.", "A random 162 steps were searched again on PET-MAD alone, about three times as hard and from another seed. In rev-vdW-DF2 its top was over 0.1 eV lower (about 14% of a typical barrier) in 24, and that much higher in 11. Only 10 of the lower ones were converged saddles that lead to the products, and those were at most 0.5 eV lower.", "As a test of the program alone, VASP made r²SCAN+rVV10 single points on the same structures for 1099 steps of smaller fragments without spin. Its barriers differed from our DFT code's by a mean 0.004 eV (0.6% of their mean size), and by at most 0.03."], "outcome": "The top is a saddle that was converged on DFT's forces, with a negative curvature along its mode. DFT relaxations from its two sides gave the structures before and after it. Those could stop at 0.05 eV/Å, so either may be a shelf and no true minimum.", "top_above_the_reactants_eV": {"rev-vdW-DF2": 0.03, "r²SCAN+rVV10": 0.04, "optB88-vdW": 0.03, "RPBE": 0.04, "range": "0.01 eV, of values near zero (0.01 eV without RPBE)"}, "reaction_energy_eV": {"rev-vdW-DF2": -0.08, "r²SCAN+rVV10": -0.05, "optB88-vdW": -0.06, "RPBE": -0.06, "range": "0.03 eV, of values near zero (0.03 eV without RPBE)", "signs": "agree"}, "rates": {"about": "By transition-state theory, at kT/h over the highest in free energy of the top and the two sides, with no tunnelling, diffusion or count of equivalent paths. Where two fragments meet, a constant is per site, and is to be multiplied by both coverages. The adsorbate's atoms vibrate harmonically on a rigid slab, with imaginary modes and those under 50 cm⁻¹ raised to that, which understates the entropy of what is loosely bound.", "°C": [200, 300, 400], "forward": {"rev-vdW-DF2_zero_point_change_to_the_top_eV": -0.04, "rev-vdW-DF2_prefactor_over_the_top_at_300_°C_per_s": "7.9e+12", "log10_rate_constant_per_s": {"rev-vdW-DF2": [13.0, 13.0, 13.0], "r²SCAN+rVV10": [12.9, 12.9, 12.9], "optB88-vdW": [12.9, 12.9, 13.0], "RPBE": [12.8, 12.9, 12.9], "range": [0.2, 0.1, 0.1], "range_without_RPBE": [0.1, 0.1, 0.1]}}, "backward": {"rev-vdW-DF2_zero_point_change_to_the_top_eV": -0.02, "rev-vdW-DF2_prefactor_over_the_top_at_300_°C_per_s": "1.1e+13", "log10_rate_constant_per_s": {"rev-vdW-DF2": [12.1, 12.3, 12.5], "r²SCAN+rVV10": [12.3, 12.4, 12.6], "optB88-vdW": [12.2, 12.4, 12.5], "RPBE": [12.2, 12.4, 12.5], "range": [0.2, 0.1, 0.1], "range_without_RPBE": [0.2, 0.1, 0.1]}}}, "in_rev-vdW-DF2": {"apart": {"AlH(CH2CHCH2)*": "Al to 2 Al and 2 Rh; H to 1 Rh", "Al(CH2CHCH2)*": "Al to 2 Al and 2 Rh", "H*": "H to 1 Al and 2 Rh"}, "along_the_path": {"before": {"eV_against_the_top_on_the_structures_mesh": -0.03, "parting_Al1–H10_Å": 2.02, "bonded": "Al to 2 Al and 2 Rh; H to 1 Rh"}, "top": {"eV_against_the_top_on_the_structures_mesh": 0.0, "parting_Al1–H10_Å": 2.54, "bonded": "Al to 2 Al and 2 Rh; H to 1 Rh"}, "after": {"eV_against_the_top_on_the_structures_mesh": -0.09, "parting_Al1–H10_Å": 3.19, "bonded": "Al to 2 Al and 2 Rh; H to 2 Rh"}}, "at_the_top": {"bonds_to_the_slab_Å": {"Al1–Rh(s)": [2.4, 2.47], "Al1–Al(s)": [2.88, 2.93], "H10–Rh(s)": [1.65]}, "own_bonds_Å": {"Al1–C2": 1.99, "C2–C5": 1.48, "C5–C7": 1.35}, "bader_charge_e": 0.85, "bader_charges_e": {"Al1": 1.76, "C2": -0.64, "C5": -0.08, "C7": -0.1}, "work_function_eV": {"clean": 5.05, "with_it": 4.52}, "d_band_centre_of_the_bonded_atoms_when_clean_eV": -1.61, "largest_move_of_a_slab_atom_Å": 0.17, "wavenumbers_cm-1": "260i 38 52 88 98 157 180 225 277 303 406 578 647 701 859 917 957 971 993 1164 1278 1382 1411 1573 1705 2973 3029 3036 3053 3131", "structure_Å": "Al1 0.00 0.00 1.85; C2 -0.39 0.16 3.79; H3 -0.20 -0.75 4.38; H4 0.19 1.00 4.19; C5 -1.82 0.46 3.59; H6 -2.51 -0.39 3.63; C7 -2.33 1.66 3.22; H8 -1.70 2.56 3.16; H9 -3.39 1.79 3.02; H10 -1.83 -1.67 1.32; Al(s) -1.86 1.25 -0.03; Al(s) 1.72 -1.29 -0.06; Rh(s) -0.95 -1.30 -0.03; Rh(s) 0.75 1.16 -0.11"}}, "run_times": ["a search for a fragment's poses with the learned potential PET-MAD (74 atoms): 387 s on 16 vCPUs (AMD EPYC).", "a search for a step's saddles with the learned potential PET-MAD (74 atoms): 447 s on 16 vCPUs (AMD EPYC).", "rev-vdW-DF2 search for a saddle and its ends in our DFT code, with the learned potential PET-MAD choosing the steps (74 atoms): 463 s on 16 vCPUs (AMD EPYC).", "rev-vdW-DF2 relaxation of a slab in our DFT code (64 atoms): 21 s on 16 vCPUs (AMD EPYC).", "rev-vdW-DF2 single point on a slab in our DFT code, with a search for lower electronic states, 3 runs (64 to 74 atoms): 12 to 324 s each on 16 vCPUs (AMD EPYC, Intel Xeon).", "r²SCAN+rVV10 single point on a slab in our DFT code, with a search for lower electronic states, 2 runs (64 to 74 atoms): 72 to 455 s each on 16 vCPUs (AMD EPYC, Intel Xeon).", "optB88-vdW single point on a slab in our DFT code, with a search for lower electronic states, 2 runs (64 to 74 atoms): 21 to 248 s each on 16 vCPUs (AMD EPYC, Intel Xeon).", "RPBE single point on a slab in our DFT code, with a search for lower electronic states, 2 runs (64 to 74 atoms): 18 to 133 s each on 16 vCPUs (AMD EPYC, Intel Xeon).", "searches for saddles and their ends with a learned potential, and not DFT (74 atoms): 27 s on one shared H100.", "rev-vdW-DF2 force constants of an adsorbate by finite differences in our DFT code, 2 runs (74 atoms): 400 to 969 s each on 16 vCPUs (Intel Xeon)."]}